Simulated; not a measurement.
{"formula": "BaScGe", "space_group": "P4/nmm", "property": "relaxed structure and formation energy", "method": {"name": "r²SCAN", "program": "dft", "known_error": "On alloys and other crystals with few anions or none in our tests, it missed measured formation enthalpies by 0.05 eV per atom and volumes by 1.5% on average. Its competing phases and elements may have used any of our builds. Put on one zero, their energies agreed within 0.13 meV per atom in nine of ten, but about one magnetic run in fifty ended in another state."}, "notes": ["A learned potential took the relaxation's first steps, and DFT finished it. No distortion of lower symmetry was looked for, except any that an order of spins or orbitals brings, so the crystal may be unstable against one.", "The hull is built from a list of measured and predicted phases of these elements, in the same method. Most of those were relaxed by a learned potential and then loosely by DFT, which in a few left the potential's cell as it was.", "In our tests the cohesive energies of 22 transition metals missed by 0.4 eV per atom on average, and a compound carries its elements' errors in proportion.", "The states at the Fermi level are averaged over about 0.1 eV.", "Our list of phases has no other structure of this formula, so none was compared.", "r²SCAN can give a metal moments that are too large, or that the real one lacks, and can choose the wrong order."], "values": {"formation_energy_eV_per_atom": -0.706, "energy_above_hull_meV_per_atom": 40, "cohesive_energy_eV_per_atom": 4.02, "band_gap_eV": 0.0, "states_at_fermi_level_per_eV_per_atom": 0.4, "unenhanced_sommerfeld_coefficient_mJ_per_K2_per_mol_of_atoms": 0.95, "density_g_per_cm3": 4.75, "volume_Å3_per_atom": 29.71, "magnetic_order": "ferromagnetic", "kind_of_order_is_decided_in_this_method": true, "net_moment_μB_per_formula_unit": 0.84, "dimensions_of_bonding": 3, "is_polar": false, "nearest_neighbours_Å": {"Sc–Ge": 2.8, "Ba–Ge": 3.5}, "neighbours": {"Ba": "5 Ge (1 at 3.50 and 4 at 3.66 Å), 4 Sc at 3.65 Å and 4 Ba at 4.05 Å [1 more Ge at 4.15 Å]", "Sc": "4 Ge at 2.80 Å, 4 Sc at 3.41 Å and 4 Ba at 3.65 Å", "Ge": "4 Sc at 2.80 Å and 5 Ba (1 at 3.50 and 4 at 3.66 Å) [1 more Ba at 4.15 Å]"}, "lowest_mixture_of_other_formulas": [{"formula": "Sc5Ge3", "space_group": "P6_3/mcm", "share_of_atoms": 0.533, "formation_energy_eV_per_atom": -0.919, "structure_is_from": "the Materials Project"}, {"formula": "Ba2Ge", "space_group": "Pnma", "share_of_atoms": 0.4, "formation_energy_eV_per_atom": -0.64, "structure_is_from": "the Materials Project"}, {"formula": "Ba", "share_of_atoms": 0.067}], "energy_above_that_mixture_meV_per_atom": 40}, "structure": {"origin_choice": 2, "cell": {"a": 4.827, "c": 7.65}, "sites": [["Ba", "2c", 0.25, 0.25, 0.3575], ["Sc", "2a", 0.75, 0.25, 0], ["Ge", "2c", 0.25, 0.25, 0.8151]], "relaxed_in": "r²SCAN", "before_relaxation": {"source": "a calculated one from the Alexandria database", "space_group": "P4/nmm", "origin_choice": 2, "cell": {"a": 4.845, "c": 7.664}, "sites": [["Ba", "2c", 0.25, 0.25, 0.3548], ["Sc", "2a", 0.75, 0.25, 0], ["Ge", "2c", 0.25, 0.25, 0.8153]]}}, "notes_on_the_results": {"notes": ["The formation energy is relative to bcc Ba, hcp Sc (ferromagnetic in r²SCAN, unlike the real metal; the moments lower that metal by about 40 meV per Sc atom) and diamond Ge."]}, "run_times": {"relaxation_and_ground_state": ["The learned potential PET-MAD, first guess at the structure, which DFT may not use (6 atoms): 20 s on 4 vCPUs (AMD EPYC).", "r²SCAN single point, 7 runs: from 7 s (6 atoms, 256 k-points, light settings) to 27 s (6 atoms, 512 k-points, spin-polarised) on 4 vCPUs (AMD EPYC), summing to 1.9 min.", "r²SCAN single point, 7 runs (spin-polarised): from 11 s (12 atoms, 128 k-points, light settings) to 27 s (24 atoms, 128 k-points) on 16 vCPUs (AMD EPYC), summing to 2.0 min.", "r²SCAN relaxation (6 atoms, 216 k-points, spin-polarised, 6 steps): 12 s on 16 vCPUs (AMD EPYC).", "r²SCAN single point (6 atoms, 256 k-points, spin-polarised, light settings): 52 s on 4 vCPUs (AMD EPYC).", "r²SCAN single point with band energies (6 atoms, 512 k-points, bands at 144 k-points, spin-polarised): 15 s on 16 vCPUs (AMD EPYC).", "Together these used 51 vCPU-minutes."]}}